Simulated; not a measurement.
{"formula": "Mn7C3", "space_group": "Pnma", "property": "magnetic moments under pressure", "method": {"name": "r²SCAN, from cells of slightly less and more volume with the shape and atoms relaxed, at 0 K", "program": "dft", "known_error": "In our tests of r²SCAN on three strongly magnetic metals, the net moment's fall with pressure was within 12% of the measured one in two of them, but three times too small in YFe₂, and in 29 crystals whose d ln m/d ln V was 1 or more, another meta-GGA found no magnetic order in half, and typically differed by a factor of two in the rest."}, "notes": ["r²SCAN can give V, Cr or Mn moments that are too large, or that the real metal lacks, and may then make it far too soft. In one test, on ten metals in which a third or more of the atoms were of those elements and had at least 1 μB, three bulk moduli were 24 to 43% below the measured ones, and the rest within 18%.", "The remaining notes are on the crystal's structure and ground state.", "r²SCAN can give a metal moments that are too large, or that the real one lacks, and can choose the wrong order.", "r²SCAN's large moments on Mn made several metals' volumes over 5% too large in our tests."], "caution": "Some of these results are doubtful; see the notes after them.", "structure": {"cell": {"a": 4.76, "b": 7.096, "c": 12.116}, "sites": [["Mn", "4c", 0.0843, 0.25, 0.1271], ["Mn", "4c", 0.2825, 0.25, 0.6943], ["Mn", "4c", 0.2703, 0.25, 0.9117], ["Mn", "8d", 0.0659, 0.0643, 0.307], ["Mn", "8d", 0.2505, 0.564, 0.0155], ["C", "4c", 0.468, 0.25, 0.0623], ["C", "8d", 0.0475, 0.0262, 0.86]], "relaxed_in": "r²SCAN", "starting_structure": "a measured one from the Crystallography Open Database"}, "values": {"log_moment_slope_with_log_volume": 1.53, "hydrostatic_bulk_modulus_GPa": 110}, "ground_state": {"method": "r²SCAN", "program": "dft", "energy_above_hull_meV_per_atom": 86, "magnetic_order": "antiferromagnetic"}, "notes_on_the_results": {"notes": ["With 2% less and more volume (steps of 0.02 in ln V), and the shape and atoms relaxed, in the same magnetic order, the pressure changes by +2.25 and −2.14 GPa, which is a bulk modulus of 110 GPa. Each 1% of volume changes a by 0.30%, b by 0.35% and c by 0.35%.", "The integral of the spin density's size, which is 2.23 μB per atom, changes by −3.20% when squeezed and by +2.93% when stretched, so d ln m/d ln V is 1.53.", "Its elastic constants didn't settle whether the structure is mechanically stable, and these results are for it with its symmetry kept.", "The remaining notes are on the crystal's structure and ground state.", "Its volume ends 8% larger than in the measured structure from which it began, which is beyond the usual error."]}, "run_times": {"this_property": ["r²SCAN relaxation in a fixed cell, 8 runs (40 atoms, 210 k-points, spin-polarised): from 3.2 min (2 steps) to 10 min (5 steps) on 16 vCPUs (AMD EPYC), summing to 46 min."]}}